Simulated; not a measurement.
{"step": "TiCpN* + H* → TiN* + CpH*", "abbreviations": {"CpH": "cyclopentadiene, C5H6", "Cp": "cyclopentadienyl, C5H5"}, "face": "TiN(100)", "about": "Part of a network of reactions for the thermal atomic layer deposition of TiN on itself. The slab was cut from the crystal at rev-vdW-DF2's lattice (a = 4.230 Å), and is 6.4 Å thick, with its lowest 50% of atoms held and N and Ti outermost. In rev-vdW-DF2 it had the lowest surface energy of 6 endings with the film's own formula, of 6 low-index faces that aren't polar, each in its smallest cell. In rev-vdW-DF2's tests of this slab with Cl, CO and an adatom, a finer k-mesh than the energies' moved an energy of adsorption by up to 0.03 eV (1.4%), a wider cell (where the site was the same) by 0.010 eV (0.5%), and more held layers by 0.12 eV (6.2%), where the percentages are of those energies' mean size. Its low work function can bring the program's warning of density in the vacuum, but 7.5 Å more vacuum moved the energies of NH₃, NH₂ and Br by under 0.001 eV (0.1% of their binding). Vibrations are taken on a rigid slab, so by the reduced mass the stretch of a bond to one of its N, other than H's, can be a quarter or more too low.", "method": "Plane-wave PAW DFT in our DFT code. rev-vdW-DF2 made the structures and vibrations, from starts that learned potentials proposed, and r²SCAN+rVV10, optB88-vdW and RPBE are single points on those structures. optB88-vdW is close kin to rev-vdW-DF2, so their agreement shows little, and RPBE has no dispersion, so it binds large fragments too weakly. A star marks what is adsorbed. Each fragment is alone in its cell on a clean face, where a film that grows is crowded and rough. Energies are electronic, with no zero-point energy unless they say so. The slab is Ti48N48, with its lowest 48 atoms held, in a cell of 1.07 nm² by 25 Å, with a dipole correction. Its k-mesh is 2×2 shifted for structures and 3×3 for energies, which are extrapolated from a Gaussian smearing of 0.2 eV. Each energy had a search for lower electronic states. rev-vdW-DF2's also tested for a magnet, and the other methods have spin only where it found one. Wavenumbers are with the slab held still, so by the reduced mass the stretch of a bond to one of its atoms is too low, by up to about half where that atom is much the lighter. Reactants and products are each at their lowest found, and apart, from runs that aren't among those timed here. Atoms count as bonded within 1.22 times the sum of their covalent radii plus 0.1 Å, and hollows of different stacking aren't told apart.", "search": "The learned potential PET-MAD began 64 scans, and refined the lowest, which it also tried at 24 other places. Another learned potential climbed from 32 copies of the lowest tops. DFT tried 2 of the lowest paths, and a lower one may exist. Moves between sites and conformers are taken to be faster than the step. One calculator jumped between all these structures, which is the likely cause of any warning on its trajectory's energy.", "known_errors": ["Against 15 barriers of small molecules on Ru, Rh, Ir and NiAl, derived from measurements (three are those of functionals that match molecular beams, one of them RPBE), the mean absolute error was 0.41 eV (46% of the mean size) in rev-vdW-DF2, 0.50 (55%) in r²SCAN+rVV10, 0.35 (39%) in optB88-vdW and 0.16 (18%) in RPBE. On average rev-vdW-DF2 put the 7 from the gas 0.56 eV (77%) too low, the 5 splittings on the surface 0.29 eV (31%) too low and the 3 recombinations 0.28 eV (22%) too high. In rev-vdW-DF2, 29 differences between them of over 0.2 eV (0.87 on average) were 58% off, and 86% had the right sign. So rev-vdW-DF2 missed our pass mark (0.2 eV and 25%, with differences under 50% off and 85% right in sign). RPBE met it. Trends between faces are barely tested. No measured case had a halogen, a precursor or a large ligand, or was on Mo or a silicide.", "In all 26 whole reactions that were checked against tabulated enthalpies (of metal halides, carbonyls and RuO₄), all four methods put the way from the gaseous precursor to the film too far uphill, by a mean 1.6 to 1.9 eV a molecule (47% to 57% of the mean size). Their spread doesn't show this error, and how it's shared among the steps is unknown.", "A random 162 steps were searched again on PET-MAD alone, about three times as hard and from another seed. In rev-vdW-DF2 its top was over 0.1 eV lower (about 14% of a typical barrier) in 24, and that much higher in 11. Only 10 of the lower ones were converged saddles that lead to the products, and those were at most 0.5 eV lower.", "As a test of the program alone, VASP made r²SCAN+rVV10 single points on the same structures for 1099 steps of smaller fragments without spin. Its barriers differed from our DFT code's by a mean 0.004 eV (0.6% of their mean size), and by at most 0.03."], "outcome": "On the lowest proposed path DFT couldn't converge this step's saddle, so the barrier is only an estimate, which may be too high or too low. The top is no stationary point: DFT relaxed it with its reacting coordinates held where PET-MAD's path was highest, and with springs on any other bond within the adsorbate that was about to part. ", "reaction_energy_eV": {"rev-vdW-DF2": 1.74, "r²SCAN+rVV10": 2.23, "optB88-vdW": 1.77, "RPBE": 1.98, "range": "0.49 eV, 25% of their mean size (0.49 eV without RPBE)", "signs": "agree"}, "in_rev-vdW-DF2": {"apart": {"TiCpN*": "Ti to 1 N and 4 Ti; N to 1 Ti", "H*": "H to 1 Ti", "TiN*": "Ti to 1 N and 4 Ti; N to 1 Ti", "CpH*": "no bond to the slab"}, "at_the_top": {"bonds_to_the_slab_Å": {"Ti1–N(s)": [1.92], "Ti1–Ti(s)": [2.74, 2.99, 3.01, 3.09], "N12–Ti(s)": [1.9]}, "own_bonds_Å": {"C2–C4": 1.36, "C4–C6": 1.46, "C6–C8": 1.36, "C2–C10": 1.5, "C8–C10": 1.5, "Ti1–N12": 1.73}, "bader_charge_e": -0.25, "bader_charges_e": {"Ti1": 1.07, "C2": -0.12, "C4": -0.05, "C6": -0.05, "C8": -0.05, "C10": 0.02, "N12": -1.22}, "work_function_eV": {"clean": 3.17, "with_it": 3.22}, "d_band_centre_of_the_bonded_atoms_when_clean_eV": 0.79, "largest_move_of_a_slab_atom_Å": 0.32, "wavenumbers_cm-1": "27i 39 58 70 87 140 154 188 205 317 348 514 547 637 687 780 793 814 834 864 902 920 938 996 1050 1062 1079 1209 1260 1333 1353 1463 1542 2874 2904 3070 3112 3127 3130"}}, "run_times": ["a search for a fragment's poses with the learned potential PET-MAD (108 atoms): 620 s on 16 vCPUs (AMD EPYC).", "a search for a step's saddles with the learned potential PET-MAD (109 atoms): 7,594 s on 16 vCPUs (Intel Xeon).", "rev-vdW-DF2 search for a saddle and its ends in our DFT code, with the learned potential PET-MAD choosing the steps (109 atoms): 10,439 s on 16 vCPUs (Intel Xeon).", "rev-vdW-DF2 relaxation of a slab in our DFT code (96 atoms): 72 s on 16 vCPUs (Intel Xeon).", "rev-vdW-DF2 single point on a slab in our DFT code, with a search for lower electronic states, 3 runs (96 to 109 atoms): 53 to 1,251 s each on 16 vCPUs (AMD EPYC, Intel Xeon).", "r²SCAN+rVV10 single point on a slab in our DFT code, with a search for lower electronic states, 2 runs (96 to 109 atoms): 141 to 307 s each on 16 vCPUs (AMD EPYC, Intel Xeon).", "optB88-vdW single point on a slab in our DFT code, with a search for lower electronic states, 2 runs (96 to 109 atoms): 53 to 149 s each on 16 vCPUs (AMD EPYC, Intel Xeon).", "RPBE single point on a slab in our DFT code, with a search for lower electronic states, 2 runs (96 to 109 atoms): 56 to 125 s each on 16 vCPUs (AMD EPYC, Intel Xeon).", "searches for saddles and their ends with a learned potential, and not DFT (109 atoms): 18 s on one shared H100.", "rev-vdW-DF2 force constants of an adsorbate by finite differences in our DFT code, 3 runs (109 atoms): 434 to 1,309 s each on 16 vCPUs (AMD EPYC, Intel Xeon)."]}